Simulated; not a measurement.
{"formula": "MnCo5Ge3", "space_group": "P6_3/mcm", "property": "magnetocrystalline anisotropy and orbital moments", "method": {"name": "r²SCAN with spin–orbit coupling, in the projected form, by second variation, summed by tetrahedra, without the spins' canting", "program": "dft", "known_error": "On 20 ferromagnetic metals in our tests, given their measured structures and orders, it had the measured easy direction for 16 and the anisotropy constant within a factor of two for 10, but another order can reverse its sign. r²SCAN has no unique form for spins that can tilt. On 60 random magnets with small cells, in the DFT code but with smearing, older PAW data and coarser k-meshes, the spin–orbit part in its multicollinear form, which we trust less, differed from the projected form's by a median of 21%, and had the other sign for 6."}, "notes": ["The anisotropy field is 2K/M, the magnetic hardness is √(K/μ₀M²), and the bound on the energy product is for a coercivity as large as that field.", "The anisotropy is for 0 K, and includes the dipolar energy. We haven't tested the orbital moments against measurements.", "The remaining notes are on the crystal's structure and ground state.", "r²SCAN puts the magnetic metals Cr, Fe and Co too low in energy beside many of their compounds, so one that has been made can seem unstable, most of all where that element is among its competing phases.", "r²SCAN can give a metal moments that are too large, or that the real one lacks, and can choose the wrong order."], "caution": "The crystal's structure or ground state is in some doubt; see the notes after the results.", "values": {"anisotropy_constant_MJ_per_m3": 0.74, "anisotropy_energy_meV_per_magnetic_atom": 0.082, "easy_axis": "c", "direction_is_clear_of_the_k_point_error": true, "anisotropy_field_T": 3.2, "magnetic_hardness_parameter": 1.66, "bound_on_the_energy_product_kJ_per_m3": 67, "spin_magnetisation_T": 0.58, "orbital_moments_μB": {"spins along c": {"Mn": 0.015, "Co1": 0.066, "Co2": 0.031}, "spins along a": {"Mn": 0.015, "Co1": 0.055, "Co2": 0.044}}}, "structure": {"cell": {"a": 6.986, "c": 5.046}, "sites": [["Mn", "2b", 0, 0, 0], ["Co", "4d", "1/3", "2/3", 0], ["Co", "6g", 0.3182, 0, 0.25], ["Ge", "6g", 0.6503, 0, 0.25]], "relaxed_in": "r²SCAN", "starting_structure": "a calculated one from the Alexandria database"}, "ground_state": {"method": "r²SCAN", "program": "dft", "energy_above_hull_meV_per_atom": 149, "magnetic_order": "ferrimagnetic", "kind_of_order_is_decided_in_this_method": false}, "notes_on_the_results": {"notes": ["In the calculated order, spins are parallel out to 2.56 Å, and opposed in half of the Co1–Co2 pairs at 2.70 Å and in none of the Co2–Co2 pairs at 3.36 Å. An element's sites are numbered as they come in the structure. The real crystal's pattern can be another.", "Spin–orbit coupling is added to the collinear state by second variation. In r²SCAN the spin moments within atomic spheres are Mn 3.39; Co1 1.46 and −1.68; Co2 0.75; Ge −0.03 μB. The magnetic atoms are taken to be those of Mn, Co1 and Co2.", "The easy axis is c. Spins at right angles to it, along a, cost 0.082 meV per magnetic atom more, so K = 0.74 MJ/m³, to within about 0.05 from the k-points and how they are summed.", "In meV per magnetic atom, the energy along a less that along c is made of +0.065 from spin–orbit coupling in second variation with smearing, −0.012 from removing the smearing and +0.028 from the dipolar fields between the atoms (without a sample's shape). Half the change in each element's spin–orbit energy is Mn −0.004, Co +0.061, Ge +0.006. That splits what two elements cause together equally between them, and would add up to the first part if second order were exact.", "Orbital moments are means over a site's atoms, projected on orthogonalised (Löwdin) atomic orbitals, in second variation, and positive where parallel to the atom's spin.", "The dipolar part is summed over the spin density of the run without spin–orbit coupling. It leaves out each atom's field on itself, taking an atom to be all the points that lie nearest to it.", "In its projected form, r²SCAN sees the spin density only along the direction that is being tested, so a tilt of the spins away from that direction has no exchange field. Symmetry lets the spins cant when they lie along some of these directions. The projected form leaves out the energy of that canting, which can exceed the whole anisotropy, and reverse its sign.", "The finest k-mesh has 1,728 points. The directions' energies are summed on it by tetrahedra, which have no smearing but converge more slowly with the k-mesh. The density, the spin and orbital moments and the elements' shares have a Gaussian smearing of 0.1 eV. The PAW data and the cutoff, of 561 eV, are the defaults of the DFT code.", "The remaining notes are on the crystal's structure and ground state.", "The magnetic order is undecided, since the lowest states are too close to rank with confidence.", "In its magnetic order, a distortion shifts atoms by up to 0.06 Å, which is averaged out in the structure that is given."]}, "run_times": {"this_property": ["r²SCAN single point (18 atoms, 216 k-points, spin-polarised): 49 s on 8 vCPUs (Intel Xeon).", "NumPy and SciPy, dipolar sum over the spin density: 8 s on 8 vCPUs (Intel Xeon).", "r²SCAN single point with force-theorem magnetic anisotropy, continued from the converged state (18 atoms, 216 k-points, 1,728-point k-mesh for the non-self-consistent bands, spin-polarised): 7.1 min on 8 vCPUs (Intel Xeon).", "Together these used 64 vCPU-minutes."]}}